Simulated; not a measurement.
{"formula": "C4H6AuClN2", "space_group": "P-1", "property": "relaxed structure and formation energy", "method": {"name": "r²SCAN+rVV10", "program": "dft", "known_error": "On molecular and organic crystals with hydrogen in our tests, none with a Hubbard U, it put 14 formation energies 0.1 eV per atom below their measured enthalpies, and made volumes 5% too small, on average. Its competing phases and elements may have used any of our builds. Put on one zero, their energies agreed within 0.13 meV per atom in nine of ten, but about one magnetic run in fifty ended in another state."}, "notes": ["The values with spin–orbit coupling rest on a further run, with no atom moved. All the others leave it out.", "The hull is built from a list of measured and predicted phases of these elements, in the same method. Most of those were relaxed by a learned potential and then loosely by DFT, which in a few left the potential's cell as it was.", "In our tests the cohesive energies of 22 transition metals missed by 0.4 eV per atom on average, and a compound carries its elements' errors in proportion.", "The formation energy leaves out zero-point energy, which matters with so much hydrogen.", "The cohesive energy is relative to free atoms, and not to free molecules.", "An organic compound can lie far above the hull and still keep, since its bonds change only over high barriers.", "The groups are judged by their atoms' distances, and leave out bonds to metals.", "A label such as Au1 counts that element's sites, in the structure's order.", "The formation energy is relative to fcc Au, graphite, N₂ molecules, H₂ molecules and Cl₂ molecules.", "Our list of phases has no other structure of this formula, so none was compared.", "In a crystal of molecules, the gap in r²SCAN+rVV10 was typically 35 to 45% narrower than by G₀W₀ in our tests.", "With spin–orbit coupling a gap in r²SCAN+rVV10 is usually too narrow, so it needn't be nearer the real one than the gap without."], "structure": {"cell": {"a": 8.996, "b": 8.742, "c": 9.932, "alpha": 66.74, "beta": 81.02, "gamma": 61.16}, "sites": [["Au", "1a", 0, 0, 0], ["Au", "1f", 0.5, 0, 0.5], ["Au", "2i", 0.1949, 0.9709, 0.6809], ["C", "2i", 0.069, 0.2333, 0.1132], ["C", "2i", 0.1701, 0.4189, 0.1759], ["C", "2i", 0.2701, 0.1207, 0.9733], ["C", "2i", 0.3075, 0.2293, 0.016], ["C", "2i", 0.3308, 0.6327, 0.2654], ["C", "2i", 0.3435, 0.328, 0.6019], ["C", "2i", 0.3797, 0.8207, 0.3708], ["C", "2i", 0.3905, 0.4187, 0.6579], ["N", "2i", 0.1209, 0.1246, 0.0347], ["N", "2i", 0.1793, 0.2992, 0.1034], ["N", "2i", 0.4356, 0.6774, 0.3251], ["N", "2i", 0.4883, 0.1789, 0.5847], ["H", "2i", 0.0439, 0.7358, 0.824], ["H", "2i", 0.0389, 0.4966, 0.2009], ["H", "2i", 0.2172, 0.5154, 0.1023], ["H", "2i", 0.2034, 0.6893, 0.3058], ["H", "2i", 0.2191, 0.3585, 0.5722], ["H", "2i", 0.2475, 0.3323, 0.2779], ["H", "2i", 0.2474, 0.9152, 0.3753], ["H", "2i", 0.3357, 0.044, 0.902], ["H", "2i", 0.3184, 0.5418, 0.6857], ["H", "2i", 0.327, 0.6921, 0.1457], ["H", "2i", 0.3872, 0.4808, 0.3014], ["H", "2i", 0.4106, 0.2643, -0.0065], ["Cl", "2i", 0.016, 0.2257, 0.494], ["Cl", "2i", 0.3665, 0.7058, 0.8671]], "relaxed_in": "r²SCAN+rVV10", "before_relaxation": {"source": "a measured one from the Crystallography Open Database", "space_group": "P-1", "cell": {"a": 9.163, "b": 9.395, "c": 9.596, "alpha": 71.39, "beta": 87.39, "gamma": 61.45}, "sites": [["Au", "1a", 0, 0, 0], ["Au", "1f", 0.5, 0, 0.5], ["Au", "2i", 0.1892, 0.9661, 0.6851], ["C", "2i", 0.071, 0.2212, 0.1204], ["C", "2i", 0.1685, 0.3967, 0.1942], ["C", "2i", 0.2586, 0.1145, 0.9885], ["C", "2i", 0.2971, 0.2123, 0.0369], ["C", "2i", 0.3352, 0.6207, 0.2751], ["C", "2i", 0.3485, 0.2948, 0.6232], ["C", "2i", 0.3858, 0.8052, 0.3824], ["C", "2i", 0.3948, 0.3843, 0.677], ["N", "2i", 0.1152, 0.1206, 0.0417], ["N", "2i", 0.1774, 0.2796, 0.1201], ["N", "2i", 0.4374, 0.6797, 0.3268], ["N", "2i", 0.4899, 0.1719, 0.5863], ["H", "2i", 0.0228, 0.7513, 0.8296], ["H", "2i", 0.0709, 0.4281, 0.2446], ["H", "2i", 0.162, 0.4983, 0.122], ["H", "2i", 0.2207, 0.6866, 0.2891], ["H", "2i", 0.2403, 0.312, 0.6125], ["H", "2i", 0.2669, 0.3406, 0.2647], ["H", "2i", 0.2757, 0.8693, 0.3976], ["H", "2i", 0.3196, 0.052, 0.9282], ["H", "2i", 0.325, 0.4741, 0.7108], ["H", "2i", 0.3422, 0.6356, 0.1717], ["H", "2i", 0.3757, 0.501, 0.3306], ["H", "2i", 0.3883, 0.2305, 0.0172], ["Cl", "2i", 0.0116, 0.2175, 0.5087], ["Cl", "2i", 0.361, 0.71, 0.8616]]}}, "values": {"formation_energy_eV_per_atom": -0.133, "energy_above_hull_meV_per_atom": 242, "cohesive_energy_eV_per_atom": 4.39, "band_gap_eV": 3.56, "gap_is_direct": true, "least_direct_gap_eV": 3.56, "density_g_per_cm3": 3.33, "volume_Å3_per_atom": 11.21, "magnetic_order": "none", "formation_energy_with_spin_orbit_eV_per_atom": -0.129, "band_gap_with_spin_orbit_eV": 3.39, "least_direct_gap_with_spin_orbit_eV": 3.39, "covalent_groups_of_non_metals_per_formula_unit": {"C4H6N2": 1}, "dimensions_of_bonding": 0, "is_polar": false, "nearest_neighbours_Å": {"C–H": 1.08, "C–N": 1.33, "Au–N": 2.0, "Au–Cl": 2.28}, "neighbours": {"Au1 and Au2": "2 N at 2.00 to 2.01 Å (180° apart)", "Au3": "2 Cl at 2.28 and 2.29 Å (177° apart)", "C1 and C7": "1 H at 1.08 Å and 2 N at 1.33 to 1.34 Å (N–C–N 109 to 110°)", "C2 and C5": "3 H at 1.09 Å and 1 N at 1.45 Å", "C3, C4, C6 and C8": "1 H at 1.08 Å, 1 C at 1.36 to 1.37 Å and 1 N at 1.37 to 1.38 Å (C–C–N 106 to 108°)", "N1 and N4": "2 C at 1.33 to 1.38 Å (107 to 108° apart) and 1 Au at 2.00 to 2.01 Å", "N2 and N3": "3 C at 1.34 to 1.45 Å", "H1, H2, H3, H4, H5, H6, H7, H8, H9, H10, H11 and H12": "1 C at 1.08 to 1.09 Å", "Cl1 and Cl2": "1 Au at 2.28 to 2.29 Å"}, "shortest_distances_of_other_pairs_Å": {"Au–Au": 3.1}, "lowest_mixture_of_other_formulas": [{"formula": "NH4Cl", "space_group": "P-43m", "share_of_atoms": 0.429, "formation_energy_eV_per_atom": -0.706, "structure_is_from": "the Materials Project"}, {"formula": "C", "share_of_atoms": 0.268}, {"formula": "NH3", "space_group": "P2_13", "share_of_atoms": 0.143, "formation_energy_eV_per_atom": -0.365, "structure_is_from": "the Materials Project"}, {"formula": "C3H6N6", "space_group": "P2_1/c", "share_of_atoms": 0.089, "formation_energy_eV_per_atom": -0.23}, {"formula": "Au", "share_of_atoms": 0.071}], "energy_above_that_mixture_meV_per_atom": 242}, "measured": ["Measured at 295 K: a = 9.163 Å, b = 9.395 Å, c = 9.596 Å, α = 71.39°, β = 87.39° and γ = 61.45° (Hsu et al., Dalton Transactions, 2008; COD 7003641). The relaxed volume is 7.9% smaller. In the measured cell, the relaxed fractional coordinates put every atom but H within 0.30 Å of its measured place, and every H within 0.61 Å. A measured place of H is often rough, above all where it was found with X-rays, which hardly see H and put it too near the atom that it is bonded to."], "notes_on_the_results": {"notes": ["DFT reaches this structure both by itself and after a learned potential has taken the relaxation's first steps. No distortion of lower symmetry was looked for, except any that an order of spins or orbitals brings, so the crystal may be unstable against one.", "Its volume ends 8% smaller and its cell's b ends 7% shorter than in the measured structure from which it began. The calculation leaves out thermal and zero-point expansion.", "The strongest bonds, judged by their lengths, form separate AuC₈N₄H₁₂ and AuCl₂ groups, and the shortest contact between those is H–H at 2.29 Å. That joins two of one kind of part, and not parts of different kinds. Between atoms other than H it is Au–Au at 3.10 Å.", "No moments survive from a start with parallel spins.", "The band gap is direct, at the zone-boundary point k = (0, 0.5, 0). Here k is in the reciprocal axes of the conventional cell."]}, "run_times": {"relaxation_and_ground_state": ["The learned potential PET-MAD, first guess at the structure, which DFT may not use (56 atoms): 60 s on 4 vCPUs (AMD EPYC).", "r²SCAN+rVV10 single point, 3 runs (56 atoms): from 9 s (12 k-points) to 18 s (18 k-points, spin-polarised) on 16 vCPUs (AMD EPYC), summing to 42 s.", "r²SCAN+rVV10 relaxation, 5 runs (56 atoms): from 13 s (3×3×3 k-mesh, 2 steps) to 51 s (12 k-points, 11 steps) on 16 vCPUs, summing to 2.6 min.", "r²SCAN+rVV10 single point with band energies, 3 runs (56 atoms, 3×3×3 k-mesh): from 15 s (bands at 15 k-points) to 45 s (bands at 61 k-points) on 16 vCPUs, summing to 95 s.", "r²SCAN+rVV10+SOC single point with band energies, 2 runs (56 atoms, 12 k-points): 22 s (bands at 13 k-points) and 37 s (with a search for the band edges over many further k-points) on 16 vCPUs.", "Together these used 98 vCPU-minutes."]}}